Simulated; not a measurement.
{"formula": "Mo2Rh5Pt", "space_group": "Amm2", "property": "relaxed structure and formation energy", "method": {"name": "r²SCAN", "program": "dft", "known_error": "On alloys and other crystals with few anions or none in our tests, it missed measured formation enthalpies by 0.05 eV per atom and volumes by 1.5% on average. Its competing phases and elements may have used any of our builds. Put on one zero, their energies agreed within 0.13 meV per atom in nine of ten, but about one magnetic run in fifty ended in another state."}, "notes": ["A learned potential took the relaxation's first steps, and DFT finished it. No distortion of lower symmetry was looked for, except any that an order of spins or orbitals brings, so the crystal may be unstable against one.", "The values with spin–orbit coupling rest on a further run, with no atom moved. All the others leave it out.", "The hull is built from a list of measured and predicted phases of these elements, in the same method. Most of those were relaxed by a learned potential and then loosely by DFT, which in a few left the potential's cell as it was.", "In our tests the cohesive energies of 22 transition metals missed by 0.4 eV per atom on average, and a compound carries its elements' errors in proportion.", "The states at the Fermi level are averaged over about 0.1 eV.", "A label such as Mo1 counts that element's sites, in the structure's order.", "The formation energy is relative to bcc Mo, fcc Rh and fcc Pt.", "Our list of phases has no other structure of this formula, so none was compared."], "structure": {"cell": {"a": 4.359, "b": 5.501, "c": 9.474}, "sites": [["Mo", "2a", 0, 0, 0], ["Mo", "2b", 0.5, 0, 0.3279], ["Rh", "2a", 0, 0, 0.4961], ["Rh", "4d", 0, 0.2463, 0.2455], ["Rh", "4e", 0.5, 0.249, 0.5783], ["Pt", "2b", 0.5, 0, 0.8301]], "relaxed_in": "r²SCAN", "before_relaxation": {"source": "a calculated one from the Open Quantum Materials Database", "space_group": "Amm2", "cell": {"a": 4.387, "b": 5.531, "c": 9.542}, "sites": [["Mo", "2a", 0, 0, 0], ["Mo", "2b", 0.5, 0, 0.3296], ["Rh", "2a", 0, 0, 0.4972], ["Rh", "4d", 0, 0.2461, 0.2465], ["Rh", "4e", 0.5, 0.2493, 0.5793], ["Pt", "2b", 0.5, 0, 0.8307]]}}, "values": {"formation_energy_eV_per_atom": -0.267, "energy_above_hull_meV_per_atom": 8, "cohesive_energy_eV_per_atom": 5.78, "band_gap_eV": 0.0, "states_at_fermi_level_per_eV_per_atom": 0.83, "unenhanced_sommerfeld_coefficient_mJ_per_K2_per_mol_of_atoms": 1.96, "density_g_per_cm3": 13.18, "volume_Å3_per_atom": 14.2, "magnetic_order": "none", "formation_energy_with_spin_orbit_eV_per_atom": -0.266, "band_gap_with_spin_orbit_eV": 0.0, "states_at_fermi_level_with_spin_orbit_per_eV_per_atom": 0.84, "dimensions_of_bonding": 3, "is_polar": true, "nearest_neighbours_Å": {"Mo–Rh": 2.68, "Rh–Rh": 2.69, "Rh–Pt": 2.71}, "neighbours": {"Mo1": "10 Rh at 2.68 to 2.79 Å and 2 Pt at 2.71 Å [anticuboctahedron]", "Mo2": "10 Rh (4 at 2.68, 2 at 2.70 and 4 at 2.74 Å) and 2 Pt at 2.75 Å [anticuboctahedron]", "Rh1": "8 Rh (4 at 2.69, 2 at 2.73 and 2 at 2.74 Å) and 4 Mo (2 at 2.70 and 2 at 2.75 Å) [anticuboctahedron]", "Rh2": "4 Mo (2 at 2.68, 1 at 2.69 and 1 at 2.79 Å), 6 Rh at 2.69 to 2.79 Å and 2 Pt at 2.71 Å [anticuboctahedron]", "Rh3": "4 Mo (2 at 2.68 and 2 at 2.74 Å), 6 Rh (4 at 2.69, 1 at 2.74 and 1 at 2.76 Å) and 2 Pt at 2.73 and 2.75 Å [anticuboctahedron]", "Pt": "8 Rh (4 at 2.71, 2 at 2.73 and 2 at 2.75 Å) and 4 Mo (2 at 2.71 and 2 at 2.75 Å) [anticuboctahedron]"}, "shortest_distances_of_other_pairs_Å": {"Mo–Mo": 3.79}, "lowest_mixture_of_other_formulas": [{"formula": "MoRh3", "space_group": "P6_3/mmc", "share_of_atoms": 0.75, "formation_energy_eV_per_atom": -0.262, "structure_is_from": "the Materials Project"}, {"formula": "MoPt2", "space_group": "Immm", "share_of_atoms": 0.156, "formation_energy_eV_per_atom": -0.387, "structure_is_from": "the Materials Project"}, {"formula": "MoRh6Pt2", "space_group": "Fmm2", "share_of_atoms": 0.094, "formation_energy_eV_per_atom": -0.197, "structure_is_from": "our own calculations"}], "energy_above_that_mixture_meV_per_atom": 8}, "notes_on_the_results": {"notes": ["No lower state came from starting with parallel or opposed spins."]}, "run_times": {"relaxation_and_ground_state": ["The learned potential PET-MAD, first guess at the structure, which DFT may not use (8 atoms): 15 s on 4 vCPUs (AMD EPYC).", "r²SCAN single point, 20 runs (8 atoms): from 11 s (288 k-points, light settings) to 37 s (288 k-points, spin-polarised, light settings) on 4 vCPUs (AMD EPYC), summing to 8.3 min.", "r²SCAN relaxation (8 atoms, 336 k-points, 5 steps): 9 s on 16 vCPUs (AMD EPYC).", "r²SCAN single point with band energies (8 atoms, 441 k-points, bands at 317 k-points): 25 s on 16 vCPUs (AMD EPYC).", "r²SCAN single point with density of states (8 atoms, 189 k-points, 1,512-point k-mesh for the density of states): 33 s on 4 vCPUs (AMD EPYC).", "r²SCAN+SOC single point with density of states (8 atoms, 189 k-points, 1,512-point k-mesh for the density of states): 32 s on 16 vCPUs (AMD EPYC).", "Together these used 54 vCPU-minutes."]}}